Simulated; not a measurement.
{"formula": "PdGa", "space_group": "P2_13", "property": "sound speeds, the Debye temperature, and rough estimates of the thermal conductivity", "method": {"name": "Christoffel's equation for sound, starting from the crystal as relaxed in r²SCAN+rVV10", "program": "dft", "run_in": "r²SCAN+rVV10", "by_quantity": ["Debye temperature, longitudinal speed of sound, transverse speed of sound: r²SCAN+rVV10, from the elastic constants"], "in_general": "The elastic constants, from strained cells in the ground state's own method, give the speeds and the Debye temperature. Cahill's model gives the conductivity of a glass, and Slack's formula a rough one for the crystal, with no scattering calculated and the anharmonicity guessed from Poisson's ratio. In our test on 51 measured crystals, with r²SCAN's elastic constants, Slack's was typically off by a factor of 2.6, either way. The ground state's own program gives the stresses. Our own scripts fit the elastic constants to them, and apply the published formulas."}, "structure": {"cell": {"a": 4.884}, "sites": [["Pd", "4a", 0.3572, 0.3572, 0.3572], ["Ga", "4a", 0.6569, 0.6569, 0.6569]], "relaxed_in": "r²SCAN+rVV10", "starting_structure": "a measured one from the Crystallography Open Database"}, "values": {"longitudinal_sound_speed_of_a_polycrystal_in_km/s": 4.85, "shear_sound_speed_of_a_polycrystal_in_km/s": 2.43, "Debye_mean_of_the_sound_speeds_in_km/s": 2.73, "highest_sound_speed_in_any_direction_in_km/s": 4.91, "lowest_sound_speed_in_any_direction_in_km/s": 2.38, "acoustic_impedance_of_a_polycrystal_in_MRayl": 48.7, "Debye_temperature_from_the_elastic_constants_in_K": 333, "least_lattice_thermal_conductivity_at_300_K_by_Cahill's_model_in_W/(m_K)": 0.82, "lattice_thermal_conductivity_at_300_K_by_Slack's_formula_in_W/(m_K)": null}, "notes_on_the_results": {"notes": ["Sound, from the elastic constants by the DFT code's r²SCAN+rVV10: in a polycrystal 4.85 km/s lengthwise and 2.43 in shear, from a bulk modulus of 157 GPa, a shear modulus of 59.5 GPa and a density of 10.04 g/cm³. Its acoustic impedance is 48.7 MRayl.", "The three waves' speeds in km/s are 4.91, 2.38 and 2.38 along a. Over all directions they range from 2.38 to 4.91.", "Debye temperature: 333 K, from a mean speed of 2.73 km/s, which is over the single crystal's directions and weights the slowest waves most.", "Cahill's model gives 0.82 W/(m K) at 300 K for the conductivity that its lattice would have as a glass, which is roughly the least that it could have.", "In r²SCAN+rVV10 it is a metal, whose electrons carry and scatter heat, so Slack's estimate is left out."]}, "run_times": {"this_calculation": ["r²SCAN+rVV10 relaxation in a fixed cell for the elastic constants, 2 runs (8 atoms, 14×14×14 k-mesh, 4 steps): 2.8 to 2.9 min each on 16 vCPUs (AMD EPYC)."]}}